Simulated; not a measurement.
{"formula": "Cs2NaBiF6", "space_group": "Fm-3m", "property": "band gap under pressure", "method": {"name": "r²SCAN, from cells of slightly less and more volume with the shape and atoms relaxed, at 0 K", "program": "dft", "known_error": "In our tests of r²SCAN on nine mostly stiff crystals without moments, the gap's dE/d ln V was on average 1.0 eV from the measured one and its dE/dP 7 meV per GPa, though a soft crystal's error per GPa can be many times that."}, "notes": ["The slopes leave out spin–orbit coupling, which can change them.", "The remaining notes are on the crystal's structure and ground state.", "Without spin–orbit coupling, the gap in r²SCAN of a compound of Pb, Bi or Po can be far wider than the real one, as it is in PbTe and Bi₂Te₃.", "With spin–orbit coupling a gap in r²SCAN is usually too narrow, so it needn't be nearer the real one than the gap without."], "caution": "Some of these results are doubtful; see the notes after them.", "structure": {"cell": {"a": 9.154}, "sites": [["Cs", "8c", 0.25, 0.25, 0.25], ["Na", "4a", 0, 0, 0], ["Bi", "4b", 0.5, 0.5, 0.5], ["F", "24e", 0.2524, 0, 0]], "relaxed_in": "r²SCAN", "starting_structure": "a measured one from the Crystallography Open Database"}, "values": {"gap_slope_with_pressure_meV_per_GPa": -5.2, "gap_slope_with_log_volume_eV": 0.19, "least_direct_gap_slope_with_log_volume_eV": -1.53, "hydrostatic_bulk_modulus_GPa": 36.9}, "ground_state": {"method": "r²SCAN", "program": "dft", "energy_above_hull_meV_per_atom": 0, "band_gap_eV": 5.56, "band_gap_with_spin_orbit_eV": 4.33, "magnetic_order": "none"}, "notes_on_the_results": {"notes": ["With 2% less and more volume (steps of 0.02 in ln V), and the shape and atoms relaxed, the pressure changes by +0.79 and −0.69 GPa, which is a bulk modulus of 36.9 GPa.", "The r²SCAN gap changes by −6 meV when squeezed and by +2 meV when stretched, so dE/d ln V is 0.19 eV and dE/dP is −5.2 meV per GPa. The two sides differ, so that slope is rough.", "The least direct gap changes by +30 meV when squeezed and by −31 meV when stretched, so its dE/d ln V is −1.53 eV and its dE/dP is 41.4 meV per GPa.", "A slope of under 1 eV in the volume is within the method's error, so even its sign is unsure."]}, "run_times": {"this_property": ["r²SCAN relaxation in a fixed cell, 3 runs (10 atoms, 6×6×6 k-mesh): from 10 s (2 steps) to 14 s (3 steps) on 4 vCPUs (AMD EPYC), summing to 37 s.", "r²SCAN single point with band energies, 3 runs (10 atoms, 4×4×4 k-mesh): from 8 s (bands at 24 k-points) to 12 s (bands at 23 k-points) on 4 vCPUs (AMD EPYC), summing to 31 s.", "Together these used 4.5 vCPU-minutes."]}}